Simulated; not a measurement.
{"guest": "F", "face": "CsCl-type RuSi(110)", "about": "F in place of Ru, from the face inwards. That bears on whether it gathers at the face of a growing film of RuSi, or is buried in it. The face was cut from the crystal with a = 2.93 Å, with Ru and Si outermost.", "method": "Plane-wave PAW DFT in VASP 6.6.1, with its usual datasets at 450 eV. rev-vdW-DF2 made the structures, from the proposals of the learned potential PET-MAD. RPBE, BEEF-vdW and r²SCAN+rVV10 are single points on those, with all lengths scaled to each one's own lattice. The face is an ideal one, in a small cell with no other defect, and energies are electronic unless they say otherwise. The slab is Ru36Si36, 10.4 Å thick with its lowest 24 atoms held, in a cell of 0.73 nm² by 23.9 Å. Its k-mesh is 3×3 for structures and 4×4 shifted for energies, which are extrapolated from a Gaussian smearing of 0.2 eV, and have a dipole correction. The slab's runs have no spin, and each state was tested for a magnet from one start in rev-vdW-DF2. Against rev-vdW-DF2's, lengths are +0.6% in RPBE, +0.3% in BEEF-vdW, -0.6% in r²SCAN+rVV10. The guest is counted from HF less ½ H2, in the gas, and the atom that it replaces from solid Ru, which needn't be in equilibrium with this compound.", "search": "One Ru atom was replaced in each of 3 of its planes. At each site, PET-MAD relaxed 32 starts up to 1.5 Å off the site, and DFT the lowest one or two that stayed within 2.4 Å of it and left the other atoms on theirs. Any structure in which whole planes of the film had slid was set aside, even if lower, since these values are for the unfaulted film. The guest may be lower between the atoms, on top of the face, or where a neighbour has filled the site, none of which is sought here, and nor is any barrier.", "known_errors": ["Our check against measurements, mostly quoted ones, had only lone atoms in pure metals, with no halogen and only two on a lattice site. It added the interstitials' zero-point energies. For the deepest H's energy against the enthalpy of solution in the bulk, in 14 cases (H), rev-vdW-DF2 was off by a mean 0.11 eV (24% of their mean size), and by 21% in the changes between them, which met our mark. The first figure is 42% in RPBE, 52% in BEEF-vdW and 23% in r²SCAN+rVV10. For the face's state against the deepest, beside the enthalpy of segregation, in 15 cases (C, S, Si and H), rev-vdW-DF2 was off by a mean 0.29 eV (23% of their mean size), and by 56% in the changes between them, which missed our mark. The first figure is 25% in RPBE, 25% in BEEF-vdW and 30% in r²SCAN+rVV10. Those on a lattice site were off by 0.70 eV (50%) and 0.75 eV (79%), against measurements that we had marked beforehand as weak.", "In random samples, the differences between a case's states and tops moved by a mean 0.01 eV (1% of their mean size) and at most 0.10 eV, in 174 cases, with two more k-points each way in rev-vdW-DF2. Lone atoms' formation energies then moved by a mean 0.01 eV (1% of their mean size) and at most 0.14 eV, in 171 cases. The Bader charges' grid wasn't tested.", "Our DFT code, a second code with its own datasets, differed on the energies between states and tops by a mean 0.02 eV (1% of their mean size) and at most 0.14 eV, in 122 cases, and in r²SCAN+rVV10 by a mean 0.02 eV (1% of their mean size) and at most 0.15 eV, in 122 cases. It didn't repeat the formation energies.", "On lattice sites, a larger slab moved those differences in rev-vdW-DF2 by a mean 0.11 eV (13% of their mean size) and at most 0.53 eV, in 18 cases, and the formation energies by a mean 0.09 eV (5% of their mean size) and at most 0.59 eV, in 20 cases.", "Between the atoms, a larger slab moved those differences in rev-vdW-DF2 by a mean 0.08 eV (4% of their mean size) and at most 0.37 eV, in 9 cases, and the formation energies by a mean 0.05 eV (4% of their mean size) and at most 0.20 eV, in 9 cases.", "With three times the starts, on the same potential, 1 of 119 states and 1 of 15 tops were new or over 0.05 eV lower."], "sites": [{"site_under_the_outermost_atoms_Å": 0.2, "the_guest_lies": "beside or over the vacancy, rather than in it", "formation_energy_eV": {"rev-vdW-DF2": 0.53, "RPBE": 0.84, "BEEF-vdW": 0.73, "r²SCAN+rVV10": 0.65, "range": "0.31 eV, 45% of their mean size", "signs": "agree"}, "energy_over_that_at_4.2_Å_eV": {"rev-vdW-DF2": -3.41, "RPBE": -3.59, "BEEF-vdW": -3.57, "r²SCAN+rVV10": -3.75, "range": "0.34 eV, 9% of their mean size", "signs": "agree"}, "in_rev-vdW-DF2": {"move_off_the_site_Å": 2.29, "height_over_the_clean_face's_outermost_atoms_Å": 1.19, "nearest_neighbours_Å": {"Si": [1.67]}, "bader_charge_e": -0.85, "largest_move_of_a_film_atom_Å": 0.2, "it_and_its_neighbours_Å": "F 0.00 0.00 1.19; Si 1.01 0.35 -0.10"}}, {"site_under_the_outermost_atoms_Å": 2.2, "the_guest_lies": "beside or over the vacancy, rather than in it", "formation_energy_eV": {"rev-vdW-DF2": 3.38, "RPBE": 3.9, "BEEF-vdW": 3.74, "r²SCAN+rVV10": 3.76, "range": "0.52 eV, 14% of their mean size", "signs": "agree"}, "energy_over_that_at_4.2_Å_eV": {"rev-vdW-DF2": -0.56, "RPBE": -0.53, "BEEF-vdW": -0.56, "r²SCAN+rVV10": -0.64, "range": "0.11 eV, 19% of their mean size", "signs": "agree"}, "in_rev-vdW-DF2": {"move_off_the_site_Å": 0.86, "height_over_the_clean_face's_outermost_atoms_Å": -1.7, "nearest_neighbours_Å": {"Si": [1.84]}, "bader_charge_e": -0.9, "largest_move_of_a_film_atom_Å": 0.31, "it_and_its_neighbours_Å": "F 0.00 0.00 -1.70; Si -0.17 0.44 0.09"}}, {"site_under_the_outermost_atoms_Å": 4.2, "the_guest_lies": "beside or over the vacancy, rather than in it", "formation_energy_eV": {"rev-vdW-DF2": 3.94, "RPBE": 4.43, "BEEF-vdW": 4.3, "r²SCAN+rVV10": 4.4, "range": "0.49 eV, 11% of their mean size", "signs": "agree"}, "in_rev-vdW-DF2": {"move_off_the_site_Å": 0.86, "height_over_the_clean_face's_outermost_atoms_Å": -3.47, "nearest_neighbours_Å": {"Si": [1.83]}, "bader_charge_e": -0.9, "largest_move_of_a_film_atom_Å": 0.24, "it_and_its_neighbours_Å": "F 0.00 0.00 -3.47; Si -0.68 0.99 -2.10"}}], "doubts": ["Some of these results are doubtful; see the notes after them."], "notes_on_the_results": {"doubts": ["The state at 2.2 Å isn't the lowest that was found. A structure with the guest over 2.4 Å from the site lies 2.40 eV lower, in rev-vdW-DF2 on the structures' mesh, and such structures weren't sought for themselves."]}, "run_times": ["rev-vdW-DF2 single points on a crystal at several volumes in VASP, 2 runs (2 atoms): 370 s each on 16 vCPUs (AMD EPYC).", "RPBE single points on a crystal at several volumes in VASP, 2 runs (2 atoms): 31 to 45 s each on 16 vCPUs (AMD EPYC).", "BEEF-vdW single points on a crystal at several volumes in VASP, 2 runs (2 atoms): 384 to 431 s each on 16 vCPUs (AMD EPYC).", "r²SCAN+rVV10 single points on a crystal at several volumes in VASP, 2 runs (2 atoms): 89 to 132 s each on 16 vCPUs (AMD EPYC).", "a search with the learned potential PET-MAD, 4 runs (72 atoms): 60 to 80 s each on 16 vCPUs (AMD EPYC, Intel Xeon).", "rev-vdW-DF2 relaxation of a slab in VASP, with the learned potential PET-MAD choosing the steps, 9 runs (72 atoms): 936 to 2,821 s each on 16 vCPUs (AMD EPYC, Intel Xeon).", "rev-vdW-DF2 single point on a slab in VASP, with Bader's charges by critic2, 5 runs (72 atoms): 516 to 1,102 s each on 16 vCPUs (AMD EPYC, Intel Xeon).", "RPBE, BEEF-vdW and r²SCAN+rVV10 single points on a slab in VASP, 4 runs (72 atoms): 2,927 to 4,025 s each on 16 vCPUs (AMD EPYC).", "rev-vdW-DF2 test for spin in VASP, 4 runs (72 atoms): 2,095 to 7,674 s each on 16 vCPUs (AMD EPYC).", "rev-vdW-DF2 relaxation of a molecule, and its single points in four functionals, in VASP, 2 runs (2 atoms): 132 to 278 s each on 16 vCPUs (AMD EPYC, Intel Xeon)."]}